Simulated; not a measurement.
{"formula": "Ag4HfTe4", "space_group": "I-42m", "property": "Seebeck coefficient against doping and temperature", "of": {"carriers": "electrons"}, "method": {"name": "Boltzmann equation at a constant relaxation time, on HSE06's bands with spin–orbit coupling, as our own script fitted them to its levels and r²SCAN's", "program": "The DFT code and BoltzTraP2 26.3.1", "known_error": "In our only tests with gaps over 1 eV in r²SCAN, on three oxides and TiCoSb, whose gaps reach 2.2 eV, it fell short of all 14 measured coefficients, typically by a third."}, "notes": ["BoltzTraP2 interpolated the bands from 182 k-points that symmetry leaves distinct, and misses further points near the edges by about 3 meV.", "Each mass is that of one parabolic band with as many electrons and the same conductivity or Seebeck coefficient.", "The values without an axis are for grains of all orientations side by side.", "While one sign of carrier conducts, the coefficient depends on how the relaxation time changes with energy, and not on its length. The second set of values has scattering in proportion to the density of states, which in doped crystals missed measurements by more, nearly always falling short, and sometimes had the wrong sign.", "The highest power factor is sought among the dopings of 10¹⁷ to 10²¹ per cm³ that give the coefficient the carriers' own sign, and leave the Fermi level within 0.5 eV of the gap.", "Doping only moves the Fermi level in the static crystal's bands, which is crude at 10²¹ per cm³. Phonon drag and polarons are left out, and whether the crystal can be so doped or so heated isn't calculated.", "The remaining notes are on the crystal's structure and ground state.", "r²SCAN+rVV10 puts Cu's and Ag's filled d levels too high, so such a compound's gap is typically 0.6 to 1.1 eV too narrow, and can close.", "With spin–orbit coupling a gap in r²SCAN+rVV10 is usually too narrow, so it needn't be nearer the real one than the gap without."], "values": {"net_doping_per_cm3": [1e+18, 1e+19, 1e+20, 1e+21], "seebeck_coefficient_microvolt_per_K": {"300 K": [-590, -393, -204, -48], "600 K": [-669, -471, -275, -96], "900 K": [-716, -518, -321, -135]}, "seebeck_coefficient_with_scattering_by_density_of_states_microvolt_per_K": {"300 K": [-493, -300, -143, -23], "600 K": [-611, -414, -223, -50], "900 K": [-663, -465, -268, -82]}, "seebeck_coefficient_by_axis_microvolt_per_K": {"a": {"300 K": [-597, -400, -210, -48], "600 K": [-672, -474, -277, -96], "900 K": [-717, -519, -322, -135]}, "c": {"300 K": [-576, -379, -193, -48], "600 K": [-663, -465, -270, -97], "900 K": [-714, -516, -319, -136]}}, "conductivity_over_relaxation_time_1e18_per_ohm_m_s": {"300 K": [0.031, 0.31, 2.9, 21], "600 K": [0.024, 0.24, 2.3, 18], "900 K": [0.019, 0.19, 1.8, 15]}, "conductivity_over_relaxation_time_by_axis_1e18_per_ohm_m_s": {"a": {"300 K": [0.031, 0.3, 3.0, 22], "600 K": [0.025, 0.25, 2.4, 19], "900 K": [0.02, 0.2, 1.9, 16]}, "c": {"300 K": [0.031, 0.31, 2.8, 18], "600 K": [0.022, 0.22, 2.2, 16], "900 K": [0.017, 0.17, 1.7, 13]}}, "fermi_level_above_the_conduction_band_bottom_eV": {"300 K": [-0.1, -0.05, 0.02, 0.15], "600 K": [-0.28, -0.16, -0.04, 0.13], "900 K": [-0.48, -0.3, -0.12, 0.1]}, "conductivity_mass_in_electron_masses": {"300 K": [0.92, 0.92, 0.97, 1.4], "600 K": [1.2, 1.2, 1.2, 1.6], "900 K": [1.5, 1.5, 1.5, 1.9]}, "seebeck_mass_in_electron_masses": {"300 K": [2.1, 2.1, 2.1, 1.6], "600 K": [2.0, 2.0, 1.9, 1.7], "900 K": [1.9, 1.9, 1.9, 1.8]}, "highest_power_factor_over_relaxation_time_1e10_W_per_m_K2_s": {"300 K": 13, "600 K": 22, "900 K": 30}, "doping_at_that_power_factor_per_cm3": {"300 K": 2e+20, "600 K": 3e+20, "900 K": 6e+20}, "seebeck_coefficient_at_that_power_factor_microvolt_per_K": {"300 K": -163, "600 K": -177, "900 K": -179}, "gap_of_these_bands_eV": 2.18}, "structure": {"cell": {"a": 6.438, "c": 12.875}, "sites": [["Ag", "4c", 0, 0.5, 0], ["Ag", "4e", 0, 0, 0.2443], ["Hf", "2a", 0, 0, 0], ["Te", "8i", 0.2494, 0.2494, 0.1236]], "relaxed_in": "r²SCAN+rVV10", "starting_structure": "a calculated one from the Alexandria database"}, "ground_state": {"method": "r²SCAN+rVV10", "program": "dft", "energy_above_hull_meV_per_atom": 60, "magnetic_order": "none"}, "notes_on_the_results": {"notes": ["The bands are r²SCAN's, corrected by a fit to HSE06's own levels at 35 k-points. Near the edges the fit misses a point that is left out of it by about 5 meV, on average.", "The bands have a gap of 2.18 eV, against a gap of 1.76 eV in r²SCAN with spin–orbit coupling.", "Within 0.3 eV of their bottom, the conduction bands have minima at a point near k = (0.17, 0.17, 1) (4 valleys, in one spin–orbit branch), at a point near k = (0, 0, 0.33) (2 valleys, 0.02 eV higher) and at a point near k = (0.17, 0, 1) (4 valleys, in one spin–orbit branch, 0.23 eV higher). Here k is in the reciprocal axes of the conventional cell. Valleys with a barrier of under 15 meV between them count as one. Where the coupling parts the spins, a valley that is named for a point may lie beside it."]}, "run_times": {"this_property": ["r²SCAN single point, 2 runs (9 atoms): 9 s (32 k-points) and 25 s (147 k-points) on 4 vCPUs (AMD EPYC).", "r²SCAN single point with band energies, 3 runs (9 atoms, 32 k-points): from 15 s (bands at 12 k-points) to 23 s (bands at 37 k-points) on 4 vCPUs (AMD EPYC), summing to 55 s.", "r²SCAN+SOC single point with band energies, 5 runs (9 atoms, 32 k-points): from 22 s (bands at 20 k-points) to 39 s (bands at 47 k-points) on 16 vCPUs (AMD EPYC), summing to 2.6 min.", "r²SCAN+SOC single point with band energies, 4 runs (9 atoms, 32 k-points): from 30 s (bands at 5 k-points) to 39 s (bands at 9 k-points) on 4 vCPUs (AMD EPYC), summing to 2.3 min.", "Gaussian-process model of a hybrid's correction to the bands, 3 runs: 2 to 3 s each on 4 vCPUs (AMD EPYC), summing to 7 s.", "HSE06+SOC single point with band energies, 3 runs (9 atoms, 16 k-points, light settings): from 2.6 min (bands at 12 k-points) to 2.7 min (bands at 9 k-points) on 16 vCPUs (AMD EPYC), summing to 8.0 min.", "BoltzTraP2, band interpolation and Boltzmann transport (9 atoms, 18 bands, 182 irreducible k-points): 16 s on 4 vCPUs (AMD EPYC).", "BoltzTraP2, band interpolation and search for valleys (9 atoms, 18 bands, 182 irreducible k-points): 14 s on 4 vCPUs (AMD EPYC).", "Together these used 3.1 vCPU-hours."]}}